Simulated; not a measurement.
{"film": "amorphous In–Ga–Zn oxide (In:Ga:Zn = 10:1:1)", "defect": "an oxygen vacancy", "method": "Plane-wave PAW DFT in VASP 6.6.1, with the potentials In_d, Ga_d_GW, Zn, O and H, at 450 eV, in a periodic amorphous cell of about 72 metal atoms, made self-consistent at the one k-point (¼, ¼, ¼). Each run begins with a rough one in PBEsol, which in a charged cell gives a BRMIX warning, as it starts from neutral atoms. Every run is a single point at a structure that r²SCAN relaxed in our DFT code, in a cell that a learned potential had quenched. A defect's structure is a minimum from a search about one site. It needn't be the lowest there, nor its charge the stable one. The cell has one defect for about 100 O, and a uniform background cancels any charge. Its O are matched to the perfect film's by the least movement, which also names any vacant site, and a distance from the defect is from the nearest of that site and its H. r²SCAN and LAK are meta-GGAs, and HSE06 is a screened hybrid. A shift is a core electron's binding energy, as XPS sees it, less its element's mean in the perfect cell. An initial-state shift has no hole, and is that of the depth of r²SCAN's 1s level, for the metals too. A shift with the hole comes from the cost in total energy of taking an electron from one atom's O 1s, In 3d, Ga 2p or Zn 2p shell and out of the cell, while the valence electrons relax, without spin, and the atoms and the other core electrons are held. That cost less the 1s level's depth is set against its mean over eight O, or two atoms of that metal, drawn at random from the perfect cell, and the difference is added to the initial-state shift. A defect's cell is aligned with the perfect one on the levels of the half of the atoms that lie furthest from the defect. The atoms described are any hydroxyl's O, the nearest metal to any H on metal and, where electrons are trapped, the nearby metal or pair of metals whose spheres gain most s electrons in r²SCAN. Beside an H, those must also match the metals that hold the electrons in our DFT code. If that leaves no O or no metal, the most changed one is added, which is that within 4 Å whose 1s level the defect moves most, up or down. In, Ga and Zn count as bonded to O within 2.65, 2.35 and 2.5 Å, and to H within 2.45, 2.2 and 2.25, and H to O within 1.3.", "film's_making": "The film is modelled by 7 cubic, periodic and stoichiometric cells of 177 atoms, with no surface and no hydrogen of their own. A learned potential cooled each from a melt, at 30 K/ps from 1,900 to 700 K, at no pressure. Most compositions were cooled more slowly, but those like this one then tend to crystallise. 1 more of this film's cells was dropped for beginning to crystallise. r²SCAN relaxed the cells to zero pressure, though a cube keeps a shear stress of about 1 GPa, and aged them: it put a vacancy (neutral, and +2) or a proton at each O, or a hydride beside each metal atom, relaxed, undid that and relaxed again, and kept any form that was over 0.04 eV lower with no O–O or metal–metal bond. A wider search can still find lower ones. A sputtered or ALD film isn't made so, and its structure may differ.", "known_errors": "An initial-state shift can have the wrong sign beside a defect: in our first 450 or so defects, r²SCAN's hole added 0.4 to 1.0 eV at a hydroxyl, and took 0.3 to 1.0 eV from a metal with trapped electrons, 0.2 ± 0.1 from a hydride's metal and 0.1 ± 0.2 from an O beside a vacancy. Beside a charged defect that was alone, with no free carriers, the shifts would be roughly 0.2 eV higher for each positive charge and lower for each negative one, which can be 100% of them, and that isn't added. The few drawn atoms leave the zero of the shifts with a hole unsure by about 0.04 eV, or 8% of a shift of 0.5 eV. In five defects' cells, a cutoff of 600 eV or four k-points moved r²SCAN's shifts by at most 0.01 eV, or 2% of their mean size. Between gases, such shifts were within about 5% of those of PySCF with all electrons, though each metal had only two or three gases. No larger cell was tried, and no second code has repeated a film.", "lab_check": "Against hydroxyls' measured O 1s shifts in eight crystalline hydroxides and oxyhydroxides, r²SCAN's were 14% (0.16 eV) off on average, mostly too small, which passes our bar of 25%. LAK's and HSE06's were 12% off. In amorphous InGaZnO₄, ZnGa₂O₄ and ZnAl₂O₄, seven separations of O 1s from a metal's line, less the same in that metal's own oxide, were 92% (0.23 eV) off in r²SCAN, which misses that bar, though the sources themselves scatter by 0.1 to 0.3 eV. The shifts of metal–metal bonds in GaSe and InSe had the right sign and were 33% too small, but are too few for a test. No shift at a vacancy or a hydride was checked.", "series": "XPS shifts: oxygen vacancies in amorphous In–Ga–Zn oxide (In:Ga:Zn = 10:1:1)", "cell": {"name": "cell 6, site 133", "atoms_with_no_defect": "In60 Ga6 Zn6 O105", "side_Å": 13.31, "film's_density_g/cm³": 6.57}, "charge": "+2", "metals_about_the_vacant_site_in_the_perfect_film": "In4", "atoms_within_4_Å_of_the_defect_or_described_below,_by_their_numbers_in_this_cell,_xyz_in_Å": "the vacant site: 0.00 0.00 0.00; In 25: -1.16 -0.62 1.86; In 7: 1.66 1.84 -0.15; O 132: 0.86 -1.30 1.96; In 2: 1.83 -1.74 -0.19; O 112: 2.44 0.08 -1.01; O 98: 0.31 -2.23 -1.50; O 124: 0.57 1.90 -2.00; O 157: -0.61 1.26 2.54; O 134: -2.06 1.95 -1.00; O 114: -2.10 -2.07 0.75; In 53: -1.64 0.66 -2.49; O 74: 2.28 1.47 1.81; O 75: -2.57 -1.07 -1.73; O 73: 0.40 3.44 0.43; In 34: -1.54 -3.07 -1.08; O 159: -0.18 -0.13 -3.65; In 8: 1.40 0.51 3.41; In 32: -0.67 3.54 -1.38; In 54: 1.78 0.84 -3.47", "atoms": [{"line": "O 1s of atom 132", "is": "the most changed O within 4 Å", "neighbours_(and_how_many_O_each_metal_has)": "In at 2.13 Å (4 O), In at 2.21 Å (5 O), In at 2.38 Å (6 O), In at 2.40 Å (5 O)", "from_the_defect_Å": 2.5, "in_the_perfect_film": "In at 2.09 Å (5 O), In at 2.13 Å (5 O), In at 2.22 Å (6 O), In at 2.60 Å (6 O)", "moved_from_there_Å": 0.32, "initial-state_shift_in_r²SCAN_eV": 0.71, "of_which_the_change_from_the_perfect_film_eV": 0.68, "shift_with_the_hole_eV": {"r²SCAN": 0.42, "LAK": 0.44, "HSE06": 0.43}}, {"line": "In 3d of atom 25", "is": "the most changed metal within 4 Å", "neighbours": "O at 2.05, 2.07, 2.08 and 2.13 Å; nearest metal In at 3.19 Å", "from_the_defect_Å": 2.28, "in_the_perfect_film": "O at 2.11, 2.13, 2.13, 2.13 and 2.17 Å; nearest metal In at 3.17 Å", "moved_from_there_Å": 0.17, "initial-state_shift_in_r²SCAN_eV": 0.76, "of_which_the_change_from_the_perfect_film_eV": 0.76, "shift_with_the_hole_eV": {"r²SCAN": 0.7, "LAK": 0.67, "HSE06": 0.77}}], "other_atoms_within_4_Å": {"columns": "the atom (and its neighbours), its distance from the defect in Å, its initial-state shift in r²SCAN, and the change in that from the perfect film, in eV", "rows": ["In 7 (5 O, was 6 O) 2.48 0.27 0.39", "In 2 (5 O, was 6 O) 2.53 0.40 0.01", "O 112 (In3, was In4) 2.64 0.24 0.27", "O 98 (In3) 2.70 -0.26 0.08", "O 124 (In4) 2.82 -0.02 0.18", "O 157 (In4) 2.90 0.40 0.35", "O 134 (In2Ga) 3.01 0.35 0.42", "O 114 (In3) 3.04 0.38 0.54", "In 53 (5 O) 3.06 0.33 0.45", "O 74 (In3) 3.26 -0.10 0.17", "O 75 (In3Ga) 3.28 0.38 0.03", "O 73 (In3Zn) 3.49 0.55 0.15", "In 34 (6 O) 3.60 -0.14 0.14", "O 159 (In4) 3.66 0.23 0.17", "In 8 (6 O) 3.72 0.01 0.35", "In 32 (6 O) 3.85 -0.34 0.10", "In 54 (5 O, was 6 O) 3.99 0.11 0.09"]}, "initial-state_shifts_in_r²SCAN_of_the_cell's_104_O": {"mean_change_from_the_perfect_film_of_the_11_within_4_Å_eV": 0.28, "greatest_eV": {"here": 0.92, "at_the_same_sites_in_the_perfect_film": 0.9}, "number_over_+0.8_eV": {"here": 1, "at_the_same_sites_in_the_perfect_film": 1}}, "rough_addition_to_the_shifts_beside_the_defect_if_it_were_alone,_with_no_background_or_free_carriers,_as_a_point_charge_in_the_film's_calculated_static_permittivity_eV": 0.34, "mean_seconds_for_one_hole_on_16_vCPUs,_with_the_last_two_starting_from_r²SCAN's_orbitals": {"the start in PBEsol": 194, "r²SCAN": 316, "LAK": 373, "HSE06": 2151}, "run_times": ["r²SCAN ground state, with core levels and field gradients, in VASP, 2 runs (176 to 177 atoms): 459 to 793 s each on 16 vCPUs (AMD EPYC).", "single points with a core hole in r²SCAN, then LAK, then HSE06, in VASP, 2 runs (176 atoms): 2,998 to 3,070 s each on 16 vCPUs (AMD EPYC).", "LAK ground state, with core levels and field gradients, in VASP (176 atoms): 914 s on 16 vCPUs (AMD EPYC).", "HSE06 ground state, with core levels and field gradients, in VASP (176 atoms): 3,074 s on 16 vCPUs (AMD EPYC)."]}